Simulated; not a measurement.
{"formula": "Ge", "space_group": "Fd-3m", "property": "vacancy", "of": {"defect": "Ge vacancy", "charge": 0}, "method": {"name": "r²SCAN supercell, relaxed in a fixed cell", "program": "dft", "known_error": "In 25 pure metals the vacancy's energy was 0.3 eV from the measured one on average and up to 1.1 eV off, and five vacancies other than O's in compounds with a gap were 0.2 to 1.1 eV too low; no alloy or metallic compound was checked, and of magnetic compounds only two oxides, whose O vacancies were 0.3 and 0.9 eV too high."}, "notes": ["It is in a supercell of 64 atoms that repeats every 11.3 Å.", "This functional tends to spread holes that may really be localised, with a distortion and a deep level, and no starting structure was made to localise one.", "Only the neutral defect was calculated, though in a crystal with a gap a charged one may cost less."], "caution": "Some of these results are doubtful; see the notes after them.", "structure": {"origin_choice": 2, "cell": {"a": 5.673}, "sites": [["Ge", "8a", 0.125, 0.125, 0.125]], "relaxed_in": "r²SCAN", "starting_structure": "a measured one from the Crystallography Open Database"}, "values": {"formation_energy_with_its_atom_put_in_its_element_eV": 2.74, "the_same_with_no_atom_moved_eV": 3.17, "element_as": "Ge (space group Fd-3m)", "change_of_net_moment_muB": 0.0}, "measured": ["Measured on Ge (Fd-3m): vacancy formation energy 2 eV (quenching).", "Measured on Ge (diamond cubic, Fd-3m): vacancy formation energy 2 eV (approximate, charged vacancies, quenching).", "Measured on Ge (Fd-3m): vacancy formation energy 2.01 eV."], "ground_state": {"method": "r²SCAN", "program": "dft", "energy_above_hull_meV_per_atom": 0, "magnetic_order": "none"}, "notes_on_the_results": {"notes": ["Relaxing moves the nearest atoms: 4 Ge by 0.27 Å inwards on average. The distances that shorten by 0.4 Å or more, to under 3.6 Å, are 6 Ge–Ge from 4.01 to 3.56 Å.", "The crystal's gap in r²SCAN is 0.37 eV, and the vacancy leaves 4.0 holes in the valence band or near it. Electrons or holes crowd the band of so small a cell, and an estimate of that, 0.18 eV, has been taken off the energy. Even so, the vacancy's energy can lie 0.5 eV from a lone one's.", "A learned potential (PET-OMat) gave DFT its first guess, and found no other low minimum by pushing the atoms around this vacancy.", "The remaining notes are on the crystal's structure and ground state.", "In r²SCAN, a gap as narrow as this crystal's is often half the real one, or less."]}, "run_times": {"this_property": ["The learned potential PET-OMat, relaxations of a supercell with a vacancy (63 atoms, 1 defect position): 29 s on 16 vCPUs (AMD EPYC).", "r²SCAN relaxation in a fixed cell, 3 runs (2×2×2 k-mesh): from 2.5 min (64 atoms, 4 steps) to 6.2 min (63 atoms, 6 steps) on 16 vCPUs, summing to 14 min.", "r²SCAN single point, 5 runs (63 atoms, spin-polarised): from 99 s (2×2×2 k-mesh) to 4.6 min (32 k-points) on 16 vCPUs, summing to 16 min.", "r²SCAN single point, 2 runs (2 atoms): 1 s (256 k-points) and 1 s (1,024 k-points) on 4 vCPUs (AMD EPYC).", "Together these used 8.1 vCPU-hours.", "Its runs, timed or not, include those on the perfect crystal, but not any shared ones behind its element's energy."]}}